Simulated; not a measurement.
{"formula": "CaSnSe2", "space_group": "P4/mmm", "property": "band gap", "method": {"name": "HSE06, without phonons or spin–orbit coupling, but for the values that name the coupling", "program": "dft", "known_error": "In our tests HSE06 closed several narrow gaps, of up to 0.3 eV, and an optical one of 0.75 eV. A zero can also be false where the real crystal has a lower symmetry."}, "notes": ["The calculation keeps the crystal's symmetry, so it could miss a gap that needs orbitals or charges to order, or atoms to pair.", "The change that spin–orbit coupling makes to the gap is from HSE06 made self-consistent with it.", "A gap that the coupling opens usually lies between inverted bands.", "The remaining notes are on the crystal's structure and ground state.", "The ground state's two gaps alone don't show whether spin–orbit coupling has inverted the bands."], "caution": "The crystal's structure or ground state is in some doubt; see the notes after the results.", "structure": {"cell": {"a": 4.21, "c": 5.959}, "sites": [["Ca", "1a", 0, 0, 0], ["Sn", "1d", 0.5, 0.5, 0.5], ["Se", "1b", 0, 0, 0.5], ["Se", "1c", 0.5, 0.5, 0]], "relaxed_in": "r²SCAN+rVV10", "starting_structure": "a calculated one, made by putting other elements into a structure from the Materials Project or the Crystallography Open Database and relaxing it with the learned potential PET-OMat"}, "values": {"band_gap_eV": 0.0, "band_gap_with_spin_orbit_eV": 0.12}, "ground_state": {"method": "r²SCAN+rVV10", "program": "dft", "energy_above_hull_meV_per_atom": 24, "band_gap_eV": 0.0, "band_gap_with_spin_orbit_eV": 0.12, "magnetic_order": "none"}, "notes_on_the_results": {"notes": ["The bands touch, cross or nearly do, so any gap is under 0.05 eV.", "The band edges aren't followed once the gap has closed, so how far the bands overlap or have crossed is unknown.", "The remaining notes are on the crystal's structure and ground state.", "The ground state's bands, in r²SCAN+rVV10, touch or overlap only slightly, and that functional can close a real gap."]}, "run_times": {"this_property": ["HSE06 single point with band energies (4 atoms, 245 k-points, bands at 5 k-points): 13 s on 16 vCPUs (AMD EPYC).", "HSE06+SOC single point with band energies, 4 runs (4 atoms, 245 k-points): from 81 s (bands at 3 k-points) to 2.2 min (bands at 11 k-points) on 16 vCPUs (AMD EPYC), summing to 7.3 min.", "Together these used 2.0 vCPU-hours."]}}